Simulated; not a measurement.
{"formula": "Mn2N", "space_group": "Pbcn", "property": "dilute substitutional solute", "of": {"solute": "B", "on_the_site_of": "N"}, "method": {"name": "r²SCAN supercell, relaxed in a fixed cell and corrected for its strain", "program": "dft", "known_error": "In pure non-magnetic metals, plain r²SCAN missed 22 measured heats of solution by 0.13 eV on average and up to 0.5, 32 changes of volume by 0.6 Å³ and up to 3.8, with transition metals' the worst, and 18 bindings with a vacancy by 0.07 eV and up to 0.2, and all three heats at saturation were 0.3 to 0.7 eV too high; no compound was checked; no magnet was checked in this functional."}, "notes": ["One atom of B took the place of one of N in an antiferromagnetic supercell of 96 atoms that repeats every 10.9 Å, and the atoms were relaxed in the fixed cell.", "The remaining notes are on the crystal's structure and ground state.", "r²SCAN can give a metal moments that are too large, or that the real one lacks, and can choose the wrong order.", "r²SCAN's large moments on Mn made several metals' volumes over 5% too large in our tests."], "caution": "The crystal's structure or ground state is in some doubt; see the notes after the results.", "structure": {"cell": {"a": 4.641, "b": 5.756, "c": 4.984}, "sites": [["Mn", "8d", 0.2473, 0.1255, 0.0874], ["N", "4c", 0, 0.3705, 0.25]], "relaxed_in": "r²SCAN", "starting_structure": "a calculated one from the Materials Project"}, "values": {"replaces": "N", "heat_of_solution_from_its_element_eV": 0.23, "chemical_potential_of_the_replaced_atom_for_that_heat_from_its_element_eV": -1.41, "heat_of_solution_at_saturation_eV": 1.58, "change_of_volume_Å3_per_solute_atom": 0.4, "solute_moment_μB": 0.1}, "ground_state": {"method": "r²SCAN", "program": "dft", "energy_above_hull_meV_per_atom": 38, "magnetic_order": "antiferromagnetic"}, "notes_on_the_results": {"notes": ["Its heat of solution on N is 0.23 eV, counted from α-rhombohedral B (space group R-3m). By these energies the host lies above a mixture of other phases, and so can't grow in equilibrium. The conditions that those would set stand in for its growth, with a chemical potential, counted from the element at 0 K, of −1.41 eV for N. At saturation the heat on N is 1.58 eV, with chemical potentials, counted from the elements at 0 K, of −1.35 eV for B and −1.41 eV for N, in equilibrium with solid Mn₃N₂ from the Materials Project, solid Mn₄N from the Materials Project and solid BN from the Materials Project. The higher the heat at saturation, the less dissolves there. The other elements' sites weren't calculated, and may be cheaper. The host lies 38 meV per atom above its competing phases of other formulas, and is taken as level with them for the chemical potentials, which is a convention: setting them by the host and some of those phases could move a heat by many times that much.", "Relaxing moves the nearest atoms: 6 Mn by up to 0.12 Å outwards. The B ends 0.03 Å off the site, and as nearest neighbours has 6 Mn at 2.05 to 2.12 Å. By the cell's stress and the host's bulk modulus, each atom of B would swell the crystal by 0.4 Å³, or 4% of a mean atom's volume. The B has a moment of 0.15 μB. A real solute's may fluctuate or be screened, which this calculation can't show, and its size and heat depend on it. The cell has a net moment of 0.83 μB, along the solute's.", "No site between the atoms was calculated. The cell was relaxed again after the B had been pushed 0.3 Å off its place, so that no symmetry could hold it. That gained no more than 0.02 eV. A lower form may still have been missed. Zero-point motion and the entropy of vibrations are left out.", "The remaining notes are on the crystal's structure and ground state.", "Another structure of this formula, one built by analogy in space group P4_2/mnm, lies 33 meV per atom below the crystal.", "A non-collinear magnetic order, of which none was calculated, is likely to be lower.", "In its magnetic order, a distortion strains the crystal by up to 0.2% and shifts atoms by up to 0.04 Å, which is averaged out in the structure that is given."]}, "run_times": {"this_property": ["Choice of a supercell: 2 s on 16 vCPUs (Intel Xeon).", "r²SCAN single point (24 atoms, 600 k-points, spin-polarised): 42 s on 16 vCPUs (AMD EPYC).", "r²SCAN single point, 2 runs (24 atoms, 600 k-points, spin-polarised): 4 s each on one H100 GPU.", "r²SCAN single point (96 atoms, 150 k-points, spin-polarised): 11 min on 32 vCPUs (Intel Xeon).", "r²SCAN relaxation in a fixed cell, 3 runs (96 atoms, 16 k-points, spin-polarised): from 3.4 min (4 steps) to 5.4 min (6 steps) on 16 vCPUs (AMD EPYC), summing to 13 min.", "Together these used 9.4 vCPU-hours and 9 s of an H100.", "Its runs, timed or not, include those on the perfect crystal, but not any shared ones behind its elements' energies and its competing phases."]}}